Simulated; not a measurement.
{"formula": "Na2MnV2S6", "space_group": "C2/m", "property": "band gap", "method": {"name": "HSE06, without phonons or spin–orbit coupling", "program": "dft", "known_error": "In our tests on 44 magnetic insulators of 3d metals, HSE06 missed the measured gap, mostly an edge of absorption, by 0.7 eV on average, and was usually too wide."}, "notes": ["The least direct gap is taken within one spin.", "HSE06 can open a false gap in a magnetic chalcogenide, pnictide or intermetallic compound of V, Cr, Fe, Co or Ni that is really a metal, or make a real gap far too wide: in one of our tests three times the measured one.", "Coordinates of k are in the reciprocal axes of the conventional cell.", "The remaining notes are on the crystal's structure and ground state.", "Without a U, r²SCAN can turn an insulating sulfide or selenide with moments into a metal, as r²SCAN did GaV₄S₈ in our tests, though most such metals had no gap in HSE06 either.", "r²SCAN can give a metal moments that are too large, or that the real one lacks, and can choose the wrong order."], "caution": "The crystal's structure or ground state is in some doubt; see the notes after the results.", "structure": {"cell": {"a": 6.141, "b": 10.371, "c": 6.902, "beta": 105.92}, "sites": [["Na", "4g", 0, 0.1754, 0], ["Mn", "2c", 0, 0, 0.5], ["V", "4h", 0, 0.3468, 0.5], ["S", "4i", 0.2649, 0, 0.2909], ["S", "8j", 0.2208, 0.166, 0.6943]], "relaxed_in": "r²SCAN", "starting_structure": "a calculated one from the Alexandria database"}, "values": {"band_gap_eV": 0.18, "gap_type": "indirect", "valence_top_at": "zone-boundary point k = (0, 1, 0)", "conduction_bottom_at": "Γ", "least_direct_gap_eV": 0.3, "least_direct_gap_at": "Γ"}, "ground_state": {"method": "r²SCAN", "program": "dft", "energy_above_hull_meV_per_atom": 4, "band_gap_eV": 0.0, "magnetic_order": "ferromagnetic", "kind_of_order_is_decided_in_this_method": false}, "notes_on_the_results": {"notes": ["Both edges belong to the majority spin.", "The remaining notes are on the crystal's structure and ground state.", "The magnetic order is undecided, since the lowest states are too close to rank with confidence."]}, "run_times": {"this_property": ["HSE06 single point with band energies, 3 runs (11 atoms, 84 k-points, spin-polarised): from 47 s to 73 s (both of those: bands at 7 k-points) on 16 vCPUs (Intel Xeon), summing to 3.1 min.", "PBEsol+U single point, 6 runs (11 atoms, 18 k-points, spin-polarised): 6 to 12 s each on 4 vCPUs (Intel Xeon), summing to 56 s.", "PBEsol+U search for the lowest filling of the orbitals (11 atoms, 18 k-points, spin-polarised, light settings): 3.4 min on 4 vCPUs (Intel Xeon).", "Together these used 67 vCPU-minutes."]}}